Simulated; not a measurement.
{"formula": "Ce2CdN2Se2", "space_group": "P4_2/nmc", "property": "spin–orbit splittings at the band edges", "method": {"name": "r²SCAN with spin–orbit coupling", "program": "dft", "known_error": "In our tests on 11 semiconductors with no atom heavier than tellurium, r²SCAN's split-off energies were typically 5% under the measured ones (in Carrier and Wei, arXiv:cond-mat/0403409), while its gaps are usually too narrow, and its spin splittings have had only one test against measurement (Sakano et al., arXiv:1205.3005)."}, "notes": ["The bands, and so the gap, were made self-consistent with spin–orbit coupling, with no atom moved.", "The crystal has an inversion, which with time reversal keeps every level twofold, so no band's spins are split.", "Coordinates of k are in the reciprocal axes of the conventional cell."], "values": {"r²SCAN_gap_without_the_coupling_eV": 1.1, "r²SCAN_gap_with_the_coupling_eV": 0.94, "valence_top_at": "Γ", "conduction_bottom_at": "near k = (0.5, 0.08, 0)", "valence_spin_splitting_meV": 0, "valence_spin_splitting_coefficient_α_eV_Å": 0, "conduction_spin_splitting_meV": 0, "conduction_spin_splitting_coefficient_α_eV_Å": 0}, "structure": {"origin_choice": 2, "cell": {"a": 3.954, "c": 18.704}, "sites": [["Ce", "4d", 0.25, 0.25, 0.0606], ["Cd", "2a", 0.75, 0.25, 0.75], ["N", "4c", 0.75, 0.25, 0.5009], ["Se", "4d", 0.25, 0.25, 0.3453]], "relaxed_in": "r²SCAN", "starting_structure": "a calculated one, made by putting other elements into a structure from the Materials Project or the Crystallography Open Database and relaxing it with the learned potential PET-OMat"}, "ground_state": {"method": "r²SCAN", "program": "dft", "energy_above_hull_meV_per_atom": 18, "magnetic_order": "none"}, "notes_on_the_results": {"notes": ["Without the coupling, neither edge is a threefold level that lies clear of the other bands, so no split-off energy is given.", "The remaining notes are on the crystal's structure and ground state.", "At its size, the gap in r²SCAN is typically 20 to 40% too narrow, by our tests, and can be under half the real one."]}, "run_times": {"this_property": ["r²SCAN+SOC single point with band energies (14 atoms, 32 k-points, with a search for the band edges over many further k-points): 20 s on 16 vCPUs (Intel Xeon)."]}}